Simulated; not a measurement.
{"formula": "C11H12ClFN2O2", "space_group": "P-1", "property": "Bader charges", "method": {"name": "r²SCAN+rVV10, with Bader's analysis of the density", "program": "our DFT code", "known_error": "In our tests on over 100 crystals, our DFT code's and VASP's mean charges of an element differed by 0.01 e in the median, and by about 0.3 e at most, in perchlorates, where our DFT code's match a calculation with all the electrons."}, "notes": ["Sites are numbered by element in the order of the structure's list, and are given only where an element's atoms differ by 0.05 e or more.", "A Bader charge is not an oxidation state: in a salt it's usually smaller, and in an alloy it also counts how the atoms share the space.", "Our own script averages the atoms' charges, and gives any maximum of the density on a bond between two like atoms of a non-metal or metalloid to those atoms.", "The remaining notes are on the crystal's structure and ground state.", "In a crystal of molecules, the gap in r²SCAN+rVV10 was typically 35 to 45% narrower than by G₀W₀ in our tests."], "structure": {"cell": {"a": 7.153, "b": 7.394, "c": 11.336, "alpha": 72.03, "beta": 84.59, "gamma": 71.76}, "sites": [["C", "2i", 0.0116, 0.1155, 0.1424], ["C", "2i", 0.0201, 0.2396, 0.3254], ["C", "2i", 0.0422, 0.7215, 0.7973], ["C", "2i", 0.0408, 0.6077, 0.617], ["C", "2i", 0.1557, 0.5299, 0.8563], ["C", "2i", 0.1557, 0.4182, 0.6794], ["C", "2i", 0.2129, 0.3769, 0.8011], ["C", "2i", 0.3557, 0.5075, 0.206], ["C", "2i", 0.3978, 0.5203, 0.3304], ["C", "2i", 0.4438, 0.8062, 0.6633], ["C", "2i", 0.4609, 0.2912, 0.2099], ["H", "2i", -0.0013, 0.642, 0.5214], ["H", "2i", 0.044, 0.8314, 0.9522], ["H", "2i", 0.0487, 1.005, 0.8045], ["H", "2i", 0.1715, 0.0503, 0.1389], ["H", "2i", 0.1829, 0.9447, 0.3471], ["H", "2i", 0.189, 0.0314, 0.4717], ["H", "2i", 0.2046, 0.3001, 0.6357], ["H", "2i", 0.1965, 0.5496, 0.1942], ["H", "2i", 0.3616, 0.2111, 0.2], ["H", "2i", 0.409, 0.6162, 0.1335], ["H", "2i", 0.4257, 0.7248, 0.8607], ["H", "2i", 0.4412, 0.6866, 0.5141], ["O", "2i", 0.3408, 0.9768, 0.6209], ["O", "2i", 0.3466, 0.6675, 0.3671], ["N", "2i", 0.1378, 0.0569, 0.3859], ["N", "2i", 0.4932, 0.6645, 0.6004], ["Cl", "2i", 0.3588, 0.1436, 0.883], ["F", "2i", 0.2177, 0.4891, 0.9732]], "relaxed_in": "r²SCAN+rVV10", "starting_structure": "a measured one from the Crystallography Open Database"}, "values": {"mean_charges_e": {"C": 0.37, "H": 0.17, "O": -1.25, "N": -1.33, "Cl": -0.25, "F": -0.69}, "charges_of_unlike_sites_e": {"C1": -0.02, "C2": 0.52, "C3": 0.04, "C4": -0.03, "C5": 0.48, "C6": -0.01, "C7": 0.06, "C8": -0.02, "C9": 1.51, "C10": 1.51, "C11": -0.01, "H1": 0.05, "H2": 0.04, "H3": 0.05, "H4": 0.03, "H5": 0.48, "H6": 0.48, "H7": 0.11, "H8": 0.08, "H9": 0.08, "H10": 0.07, "H11": 0.07, "H12": 0.52}, "mean_basin_volumes_Å3": {"C": 8.5, "H": 5.6, "O": 18.1, "N": 14.9, "Cl": 29.0, "F": 14.4}}, "ground_state": {"method": "r²SCAN+rVV10", "program": "our DFT code", "energy_above_hull_meV_per_atom": 235, "magnetic_order": "none"}, "notes_on_the_results": {"notes": ["The remaining notes are on the crystal's structure and ground state.", "Its volume ends 6% smaller than in the measured structure from which it began. The calculation leaves out thermal and zero-point expansion."]}, "run_times": {"this_property": ["Our DFT code, r²SCAN+rVV10 single point with Bader charges (58 atoms, 90 k-points): 44 s on 16 vCPUs (AMD EPYC)."]}}